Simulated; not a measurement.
{"material": "amorphous Pr₁O₁.₂₉N₀.₁₄ on 4H-SiC", "family": "amorphous insulators on GaN and silicon carbide", "design": {"channel": "4H-SiC", "host": "Pr", "guest": null, "share": 0.2, "nitrogen": 0.1}, "what": "one cell of amorphous Pr₁O₁.₂₉N₀.₁₄", "formula": "Pr38N6O48", "method": "Quenched from the melt with the learned potential PET-MAD, which also gave the vibrations, and relaxed with its cell in r²SCAN (our DFT code). The gap with vibrations is from one snapshot, so its difference from the gap at rest is noisy. A gap is at Γ. It passes over one filled level for every 20 anions, and up to as many empty ones that are spread over fewer than ten atoms. The optical permittivity is from r²SCAN in VASP.", "check_against_measurements": {"summary": "Barriers for holes were compared with 18 photoemission values from three groups, mostly of simple oxides on GaN. A change of insulator within one group's values was 0.63 eV off, against 1.03 eV for predicting no change, but among the metal oxides alone it was hardly better than predicting no change. Barriers for electrons failed the same check (1.6 eV off, no better than no change), and oxynitrides, the interface's own dipole and the other properties are unchecked.", "properties": {"barrier for holes": {"bar": "missed, with an error in a change of 0.63 eV, where 0.5 was allowed and predicting no change gives 1.03", "least_change_taken_as_resolved": "0.65 eV"}}, "failed": {"barrier for electrons": "an error in a change of 1.63 eV, against a bar of 0.50 and 1.60 for predicting no change"}}, "known_limit": "Against 12 measured cases on GaN and SiC, ten of this method's conduction edges were within about 0.8 eV, as often high as low. MgO's was about 3 eV too low, and that of an oxide of Al and Ti 1.5 eV too high. So a change in the barrier for electrons between insulators was no better than predicting none. Where our DFT code holds a lanthanide's 4f shell in the core, it uses pslibrary's PAW files with an added f projector. That projector was set by agreement with VASP, so a repeat in VASP isn't wholly independent.", "caveats": ["The learned potential treated Pr as La. DFT has Pr with its 4f shell in the core, so the edges leave out any 4f levels.", "By our own rule, a cell is partly crystallised if its cations' strongest Bragg peak is over half a perfect crystal's. Glassy ones have 0.15 to 0.4 of it, and some lie between.", "The hybrid's gaps of these glasses can miss those of real films by about 2 eV either way. Silica's is 9.9 eV against a measured 8.9 (Afanas'ev and Stesmans, 2000), and MgO's barriers on GaN are 2.3 eV for holes and 0.1 for electrons, against a measured 1.2 and 2.8 (Supardan and colleagues, 2019)."], "quench_ps": 14.1, "partly_crystallised": false, "density_g_cm3": 5.979, "optical_permittivity_zz": 4.494, "gap_ev": {"r2scan": 2.344, "hse06": 3.124, "dielectric_dependent_pbe0": 3.647, "dielectric_dependent_pbe0_with_vibrations": 3.642}, "cations": {"Pr": {"anions_around": 5.816, "median_bond_angstrom": 2.423}}, "largest_force_left_ev_angstrom": 0.063, "structure_from_learned_potential": {"lattice_angstrom": [[12.152, 0.0, 0.0], [0.0, 12.152, 0.0], [0.0, 0.0, 12.152]], "sites_fractional": [["Pr", 0.038, 0.5597, 0.4999], ["O", 0.6918, 0.2237, 0.8982], ["O", 0.8834, 0.1692, 0.6438], ["Pr", 0.5827, 0.5598, 0.8011], ["Pr", 0.146, 0.4726, 0.2159], ["O", 0.3184, 0.2722, 0.5565], ["Pr", 0.0054, 0.5545, 0.7892], ["O", 0.5003, 0.4938, 0.9705], ["O", 0.256, 0.0184, 0.4152], ["O", 0.3975, 0.1474, 0.7455], ["O", 0.4609, 0.1885, 0.3214], ["Pr", 0.4578, 0.0163, 0.3999], ["Pr", 0.6595, 0.5289, 0.5088], ["O", 0.7435, 0.9143, 0.1369], ["Pr", 0.7721, 0.283, 0.7397], ["Pr", 0.3674, 0.2534, 0.1659], ["O", 0.6525, 0.4166, 0.682], ["Pr", 0.7721, 0.0287, 0.548], ["Pr", 0.5229, 0.7899, 0.9426], ["O", 0.9551, 0.6839, 0.6599], ["O", 0.7543, 0.4791, 0.0765], ["Pr", 0.2928, 0.5948, 0.6917], ["O", 0.1592, 0.1812, 0.7844], ["O", 0.2129, 0.4885, 0.5451], ["O", 0.1837, 0.9184, 0.9572], ["O", 0.3016, 0.5706, 0.2988], ["O", 0.2437, 0.0941, 0.1188], ["Pr", 0.0483, 0.0021, 0.0602], ["Pr", 0.621, 0.7948, 0.2881], ["Pr", 0.0261, 0.8467, 0.5748], ["Pr", 0.7941, 0.0487, 0.2699], ["Pr", 0.1447, 0.3258, 0.6525], ["N", 0.4488, 0.7133, 0.7728], ["O", 0.1568, 0.6839, 0.8278], ["Pr", 0.7906, 0.7304, 0.0629], ["O", 0.6616, 0.6617, 0.6511], ["O", 0.6401, 0.1633, 0.6543], ["Pr", 0.7362, 0.0583, 0.9923], ["Pr", 0.2627, 0.8415, 0.8016], ["Pr", 0.5062, 0.7775, 0.5874], ["O", 0.0815, 0.7353, 0.4177], ["O", 0.6538, 0.9024, 0.6385], ["O", 0.1706, 0.4586, 0.7926], ["Pr", 0.6259, 0.2874, 0.3308], ["O", 0.9685, 0.827, 0.0694], ["O", 0.9908, 0.0345, 0.2369], ["N", 0.427, 0.8616, 0.2893], ["O", 0.7796, 0.179, 0.4092], ["O", 0.8188, 0.7013, 0.256], ["Pr", 0.329, 0.416, 0.913], ["Pr", 0.7705, 0.7927, 0.741], ["Pr", 0.265, 0.0775, 0.6022], ["O", 0.65, 0.9701, 0.3796], ["O", 0.171, 0.8285, 0.2023], ["N", 0.0026, 0.442, 0.3563], ["O", 0.4292, 0.9661, 0.5952], ["O", 0.5654, 0.6715, 0.4264], ["Pr", 0.915, 0.3033, 0.474], ["Pr", 0.4882, 0.2973, 0.6488], ["Pr", 0.3377, 0.4039, 0.4208], ["Pr", 0.8596, 0.5115, 0.2306], ["Pr", 0.1395, 0.1327, 0.332], ["O", 0.759, 0.4229, 0.3852], ["N", 0.0236, 0.5754, 0.1104], ["O", 0.5193, 0.3895, 0.1984], ["O", 0.2311, 0.3015, 0.2899], ["O", 0.2976, 0.4413, 0.0939], ["N", 0.969, 0.4261, 0.6415], ["O", 0.6635, 0.9252, 0.8778], ["O", 0.5917, 0.7108, 0.1153], ["O", 0.397, 0.2519, 0.9743], ["Pr", 0.1293, 0.7156, 0.0346], ["Pr", 0.4419, 0.5743, 0.144], ["Pr", 0.6332, 0.352, 0.0395], ["Pr", 0.0002, 0.0682, 0.763], ["O", 0.904, 0.9221, 0.4303], ["O", 0.9169, 0.0678, 0.9389], ["O", 0.523, 0.3914, 0.4748], ["O", 0.4181, 0.4549, 0.7398], ["N", 0.1464, 0.9502, 0.6893], ["O", 0.3473, 0.7277, 0.0449], ["Pr", 0.9779, 0.8203, 0.2801], ["Pr", 0.5433, 0.022, 0.7492], ["O", 0.699, 0.1873, 0.157], ["Pr", 0.2775, 0.75, 0.3706], ["O", 0.8896, 0.9327, 0.6784], ["Pr", 0.2938, 0.1095, 0.905], ["Pr", 0.3267, 0.9065, 0.1256], ["O", 0.4124, 0.9513, 0.9069], ["O", 0.0837, 0.1993, 0.4993], ["O", 0.7058, 0.6901, 0.8921], ["O", 0.3132, 0.7287, 0.5587]]}, "structure_after_r2scan": {"lattice_angstrom": [[11.594, -0.102, -0.718], [-0.102, 11.795, 0.384], [-0.718, 0.384, 12.662]], "sites_fractional": [["Pr", 0.0503, 0.5627, 0.4569], ["O", 0.6955, 0.1985, 0.9457], ["O", 0.8896, 0.1792, 0.6603], ["Pr", 0.5989, 0.5454, 0.8078], ["Pr", 0.119, 0.4588, 0.1952], ["O", 0.3202, 0.2721, 0.5596], ["Pr", 0.9971, 0.5782, 0.7348], ["O", 0.4791, 0.5306, 0.9596], ["O", 0.2336, 0.0074, 0.4136], ["O", 0.411, 0.136, 0.744], ["O", 0.4376, 0.1955, 0.3329], ["Pr", 0.4422, 0.0069, 0.3851], ["Pr", 0.7164, 0.5183, 0.5529], ["O", 0.7442, 0.9118, 0.1882], ["Pr", 0.7907, 0.241, 0.7961], ["Pr", 0.3455, 0.2523, 0.1589], ["O", 0.6793, 0.3992, 0.7175], ["Pr", 0.7566, 0.0349, 0.5777], ["Pr", 0.5103, 0.7545, 0.9325], ["O", 0.1113, 0.694, 0.6377], ["O", 0.7344, 0.4841, 0.0849], ["Pr", 0.305, 0.6073, 0.6536], ["O", 0.1719, 0.2156, 0.7974], ["O", 0.227, 0.4884, 0.5198], ["O", 0.1521, 0.9582, 0.9136], ["O", 0.2792, 0.5599, 0.2771], ["O", 0.267, 0.083, 0.0861], ["Pr", 0.0652, 0.0278, 0.0539], ["Pr", 0.6303, 0.7843, 0.2992], ["Pr", 0.0494, 0.8717, 0.5457], ["Pr", 0.7758, 0.0636, 0.2973], ["Pr", 0.1645, 0.3371, 0.6446], ["N", 0.4732, 0.7043, 0.745], ["O", 0.0208, 0.7353, 0.8486], ["Pr", 0.7746, 0.6935, 0.0762], ["O", 0.7872, 0.6344, 0.7043], ["O", 0.6539, 0.141, 0.6972], ["Pr", 0.7717, 0.0225, 0.0209], ["Pr", 0.2132, 0.8204, 0.8154], ["Pr", 0.5344, 0.784, 0.5748], ["O", 0.0727, 0.757, 0.3943], ["O", 0.6735, 0.8899, 0.6782], ["O", 0.1769, 0.4887, 0.7694], ["Pr", 0.6085, 0.3051, 0.3483], ["O", 0.9191, 0.8561, 0.0458], ["O", 0.9569, 0.0656, 0.1919], ["N", 0.4213, 0.8489, 0.2736], ["O", 0.747, 0.1789, 0.4376], ["O", 0.8141, 0.69, 0.277], ["Pr", 0.3212, 0.4195, 0.9003], ["Pr", 0.8125, 0.7996, 0.7957], ["Pr", 0.2857, 0.075, 0.5873], ["O", 0.6459, 0.9508, 0.4046], ["O", 0.1498, 0.859, 0.1653], ["N", 0.0054, 0.4087, 0.3445], ["O", 0.4604, 0.9772, 0.5712], ["O", 0.6283, 0.6747, 0.4655], ["Pr", 0.9093, 0.2968, 0.4901], ["Pr", 0.5046, 0.2939, 0.6588], ["Pr", 0.3329, 0.3865, 0.4108], ["Pr", 0.837, 0.496, 0.251], ["Pr", 0.0939, 0.1336, 0.3471], ["O", 0.759, 0.4296, 0.4061], ["N", 0.9789, 0.601, 0.1324], ["O", 0.4982, 0.3942, 0.1952], ["O", 0.2077, 0.281, 0.2728], ["O", 0.2615, 0.4287, 0.0723], ["N", 0.9586, 0.4583, 0.5894], ["O", 0.6662, 0.9066, 0.912], ["O", 0.5699, 0.7082, 0.1202], ["O", 0.417, 0.259, 0.9833], ["Pr", 0.0767, 0.7288, 0.0329], ["Pr", 0.4153, 0.5682, 0.1324], ["Pr", 0.6179, 0.3291, 0.0536], ["Pr", 0.0305, 0.0625, 0.7587], ["O", 0.9424, 0.9784, 0.3987], ["O", 0.9196, 0.0892, 0.91], ["O", 0.5281, 0.3942, 0.4916], ["O", 0.4194, 0.4391, 0.7393], ["N", 0.1735, 0.9551, 0.6825], ["O", 0.2965, 0.719, 0.0166], ["Pr", 0.9533, 0.8445, 0.2543], ["Pr", 0.544, 0.9904, 0.7643], ["O", 0.6854, 0.2192, 0.2006], ["Pr", 0.2647, 0.7461, 0.342], ["O", 0.9131, 0.9237, 0.6603], ["Pr", 0.3164, 0.1088, 0.895], ["Pr", 0.3349, 0.8913, 0.1017], ["O", 0.4012, 0.9232, 0.9031], ["O", 0.0891, 0.1883, 0.5215], ["O", 0.7, 0.6795, 0.9058], ["O", 0.3477, 0.726, 0.5106]]}, "run_times": ["r²SCAN and HSE06 on the channel's crystal in our DFT code (8 atoms): 8 s on 16 vCPUs (Intel Xeon).", "melt, quench and vibrations of the glass with PET-MAD, 6 runs (92 atoms): 1,546 to 1,641 s each on 4 vCPUs (AMD EPYC).", "r²SCAN relaxation of the glass in our DFT code, 6 runs (92 atoms): 495 to 976 s each on 16 vCPUs (Intel Xeon).", "levels of the glass in our DFT code, once with HSE06 and twice with dielectric-dependent PBE0, 6 runs (92 atoms): 332 to 508 s each on 16 vCPUs (AMD EPYC, Intel Xeon).", "melt and quench of the insulator on the channel with PET-MAD, 10 runs (267 atoms): 867 to 1,894 s each on 16 vCPUs (AMD EPYC, Intel Xeon).", "r²SCAN relaxation of the stack in our DFT code, 10 runs (363 atoms): 298 to 658 s each on 16 vCPUs (AMD EPYC, Intel Xeon)."]}